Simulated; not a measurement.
{"formula": "CrAlGe", "space_group": "P3_212", "property": "a calculation that gave no result", "of": {"calculation": "magnetocrystalline anisotropy", "settings": {"functional": "r2SCAN", "self-consistent": false}}, "method": {"name": "magnetocrystalline anisotropy, for the crystal as relaxed in r²SCAN", "program": "dft"}, "notes": ["The remaining notes are on the crystal's structure and ground state.", "r²SCAN puts the magnetic metals Cr, Fe and Co too low in energy beside many of their compounds, so one that has been made can seem unstable, most of all where that element is among its competing phases.", "r²SCAN can give a metal moments that are too large, or that the real one lacks, and can choose the wrong order.", "r²SCAN's large moments on Cr made several metals' volumes over 5% too large in our tests."], "caution": "The crystal's structure or ground state is in some doubt; see the notes after the results.", "structure": {"cell": {"a": 4.759, "c": 6.739}, "sites": [["Cr", "3a", 0.1651, 0.8349, "2/3"], ["Al", "3a", 0.5041, 0.4959, "2/3"], ["Ge", "3a", 0.8329, 0.1671, "2/3"]], "relaxed_in": "r²SCAN", "starting_structure": "a guess, made by putting other elements into another crystal's structure, and relaxing or resizing it with learned potentials"}, "ground_state": {"method": "r²SCAN", "program": "dft", "energy_above_hull_meV_per_atom": 116, "magnetic_order": "antiferromagnetic"}, "notes_on_the_results": {"notes": ["The anisotropy is not settled, since the spins' response to spin–orbit coupling comes out unstable. An unstable response may be the method's fault, or the calculated collinear order may be no minimum.", "The remaining notes are on the crystal's structure and ground state.", "Another structure of this formula, one built by analogy with a form of MnAlGe, in space group P4/nmm, lies 58 meV per atom below the crystal."]}, "run_times": {"this_calculation": ["r²SCAN single point with force-theorem magnetic anisotropy, stopped by an error, 3 runs (18 atoms, 192 k-points, spin-polarised): 75 s to 1.8 min each on 16 vCPUs, summing to 4.3 min."]}}